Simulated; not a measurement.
{"formula": "NiRh2S4", "space_group": "Fd-3m", "property": "band gap", "method": {"name": "HSE06, without phonons or spin–orbit coupling", "program": "dft", "known_error": "In our tests on 44 magnetic insulators of 3d metals, HSE06 missed the measured gap, mostly an edge of absorption, by 0.7 eV on average, and was usually too wide."}, "notes": ["Whether the gap is direct is judged in the zone of the magnetic cell, which is twice as large as the crystal's primitive cell and folds its bands.", "HSE06 can open a false gap in a magnetic chalcogenide, pnictide or intermetallic compound of V, Cr, Fe, Co or Ni that is really a metal, or make a real gap far too wide: in one of our tests three times the measured one.", "The remaining notes are on the crystal's structure and ground state.", "Without a U, r²SCAN can turn an insulating sulfide or selenide with moments into a metal, as r²SCAN did GaV₄S₈ in our tests, though most such metals had no gap in HSE06 either."], "caution": "Some of these results are doubtful; see the notes after them.", "values": {"band_gap_eV": 0.6, "gap_type": "indirect", "least_direct_gap_eV": 0.66, "sizes_of_the_largest_moments_within_atomic_spheres_μB": {"Ni": 1.37}}, "structure": {"origin_choice": 2, "cell": {"a": 9.682}, "sites": [["Ni", "8a", 0.125, 0.125, 0.125], ["Rh", "16d", 0.5, 0.5, 0.5], ["S", "32e", 0.2554, 0.2554, 0.2554]], "relaxed_in": "r²SCAN", "starting_structure": "a calculated one from the Materials Project"}, "ground_state": {"method": "r²SCAN", "program": "dft", "energy_above_hull_meV_per_atom": 0, "band_gap_eV": 0.0, "magnetic_order": "antiferromagnetic"}, "notes_on_the_results": {"notes": ["HSE06's state is the lower of two that were found with the d or f orbitals filled differently, by 23 meV per atom.", "The moments change markedly in HSE06: one on Ni is 1.37 μB, against 0.54 μB in r²SCAN.", "The structure was relaxed as a metal's, since r²SCAN leaves it no gap.", "The remaining notes are on the crystal's structure and ground state.", "Only some starts reach its moments, and DFT often gives such a metal moments that the real one lacks, so this one's may not be real."]}, "run_times": {"this_property": ["HSE06 single point with band energies, 3 runs (28 atoms, 32 k-points, spin-polarised): from 18 min (bands at 4 k-points) to 26 min (bands at 7 k-points) on 32 vCPUs (AMD EPYC), summing to 67 min.", "PBEsol+U single point, 2 runs (28 atoms, 16 k-points, spin-polarised): 20 s to 2.1 min each on 4 vCPUs (AMD EPYC).", "PBEsol+U search for the lowest filling of the orbitals (28 atoms, 16 k-points, spin-polarised, light settings): 6.2 min on 4 vCPUs (AMD EPYC).", "Together these used 37 vCPU-hours."]}}